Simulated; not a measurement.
{"formula": "Ba6RhN2Br3", "space_group": "C2/m", "property": "Bader charges", "method": {"name": "r²SCAN+rVV10, with Bader's analysis of the density", "program": "our DFT code", "known_error": "In our tests on over 100 crystals, our DFT code's and VASP's mean charges of an element differed by 0.01 e in the median, and by about 0.3 e at most, in perchlorates, where our DFT code's match a calculation with all the electrons."}, "notes": ["A Bader charge is not an oxidation state: in a salt it's usually smaller, and in an alloy it also counts how the atoms share the space.", "Our own script averages the atoms' charges, and gives any maximum of the density on a bond between two like atoms of a non-metal or metalloid to those atoms.", "The remaining notes are on the crystal's structure and ground state.", "In our tests on compounds of Rh, Ir, Pd, Pt or Au with oxygen or a halogen, the gap in r²SCAN+rVV10 was typically 30 to 50% narrower than HSE06's, which may itself be too wide."], "structure": {"cell": {"a": 7.32, "b": 12.689, "c": 8.223, "beta": 107.34}, "sites": [["Ba", "4i", 0.2916, 0, 0.8109], ["Ba", "8j", 0.241, 0.1777, 0.1902], ["Rh", "2a", 0, 0, 0], ["N", "4g", 0, 0.3327, 0], ["Br", "2d", 0, 0.5, 0.5], ["Br", "4h", 0, 0.1621, 0.5]], "relaxed_in": "r²SCAN+rVV10", "starting_structure": "a calculated one from the Alexandria database"}, "values": {"mean_charges_e": {"Ba": 1.28, "Rh": -1.52, "N": -1.85, "Br": -0.83}, "mean_basin_volumes_Å3": {"Ba": 28.0, "Rh": 35.1, "N": 21.6, "Br": 39.4}}, "ground_state": {"method": "r²SCAN+rVV10", "program": "our DFT code", "energy_above_hull_meV_per_atom": 0, "magnetic_order": "none"}, "run_times": {"this_property": ["Our DFT code, r²SCAN+rVV10 single point with Bader charges (12 atoms, 108 k-points): 8 s on 16 vCPUs (AMD EPYC)."]}}